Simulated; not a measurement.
{"formula": "BaAlBi2", "space_group": "Cmcm", "property": "plasma frequency and Fermi velocity", "method": {"name": "r²SCAN+rVV10", "program": "The DFT code and BoltzTraP2 26.3.1", "known_error": "In our tests on 28 metals, its plasma frequencies missed the measured ones by 13% in the median and were mostly too high, most of all in the magnets Fe and FeSn, at 1.7 and 2.6 times the measured."}, "notes": ["BoltzTraP2 interpolated the bands from 965 irreducible k-points. The sums over the Fermi surface are at 300 K, without spin–orbit coupling. The plasma frequency is Drude's, unscreened. All electrons are taken to have one mean free path λ, which isn't calculated. Correlations that make electrons heavier are left out."], "values": {"plasma_frequency_eV": 4.14, "rms_fermi_velocity_1e5_m_per_s": 8.67, "resistivity_times_mean_free_path_1e-16_ohm_m2": 26.9, "lowest_plasma_frequency_eV": 1.51, "highest_plasma_frequency_eV": 5.7, "resistivity_times_mean_free_path_along_best_axis_1e-16_ohm_m2": 15.0, "resistivity_times_mean_free_path_along_worst_axis_1e-16_ohm_m2": 138}, "structure": {"cell": {"a": 5.25, "b": 18.017, "c": 5.668}, "sites": [["Ba", "4c", 0, 0.1004, 0.25], ["Al", "4c", 0, 0.306, 0.25], ["Bi", "4c", 0, 0.4601, 0.25], ["Bi", "4c", 0, 0.7427, 0.25]], "relaxed_in": "r²SCAN+rVV10", "starting_structure": "a calculated one from the Alexandria database"}, "ground_state": {"method": "r²SCAN+rVV10", "program": "dft", "energy_above_hull_meV_per_atom": 78, "magnetic_order": "none"}, "notes_on_the_results": {"notes": ["The plasma frequency is 5.70 eV along c, 4.10 along a and 1.51 along b, with a root mean square of 4.14. On their own k-mesh, these sums have 0.29 states per eV and atom at the Fermi level.", "The resistivity times λ is 15.0 × 10⁻¹⁶ Ω m² along c, 26.5 along a and 138 along b, with a harmonic mean of 26.9.", "The remaining notes are on the crystal's structure and ground state.", "Spin–orbit coupling takes the ground state's density of states at the Fermi level from 0.31 to 0.39 per eV per atom."]}, "run_times": {"this_property": ["r²SCAN+rVV10 single point with band energies, 7 runs (8 atoms, 200 k-points): from 7 s (bands at 60 k-points) to 35 s (bands at 965 k-points) on 16 vCPUs (AMD EPYC), summing to 1.9 min.", "BoltzTraP2, band interpolation and Boltzmann transport, 4 runs (8 atoms, 5 bands): from 6 s (156 irreducible k-points) to 11 s (965 irreducible k-points) on 4 vCPUs (AMD EPYC), summing to 32 s.", "Together these used 32 vCPU-minutes."]}}